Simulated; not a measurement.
{"formula": "La2Ni3PtP4", "space_group": "P-4m2", "property": "Bader charges", "method": {"name": "r²SCAN, with Bader's analysis of the density", "program": "our DFT code", "known_error": "In our tests on over 100 crystals, our DFT code's and VASP's mean charges of an element differed by 0.01 e in the median, and by about 0.3 e at most, in perchlorates, where our DFT code's match a calculation with all the electrons."}, "notes": ["Sites are numbered by element in the order of the structure's list, and are given only where an element's atoms differ by 0.05 e or more.", "A Bader charge is not an oxidation state: in a salt it's usually smaller, and in an alloy it also counts how the atoms share the space.", "Our own script averages the atoms' charges, and gives any maximum of the density on a bond between two like atoms of a non-metal or metalloid to those atoms.", "Electrons between the atoms, as in an electride, count as an atom's unless the density has a maximum there.", "The values leave out spin–orbit coupling."], "values": {"mean_charges_e": {"La": 1.59, "Ni": 0.0, "Pt": -0.66, "P": -0.63}, "charges_of_unlike_sites_e": {"Ni1": 0.1, "Ni2": -0.05}, "mean_basin_volumes_Å3": {"La": 19.2, "Ni": 12.1, "Pt": 19.0, "P": 16.8}}, "structure": {"cell": {"a": 4.153, "c": 9.317}, "sites": [["La", "2g", 0, 0.5, 0.2582], ["Ni", "1a", 0, 0, 0], ["Ni", "2g", 0, 0.5, 0.6075], ["Pt", "1b", 0.5, 0.5, 0], ["P", "1c", 0.5, 0.5, 0.5], ["P", "1d", 0, 0, 0.5], ["P", "2g", 0, 0.5, 0.8628]], "relaxed_in": "r²SCAN", "starting_structure": "a calculated one from the Alexandria database"}, "ground_state": {"method": "r²SCAN", "program": "our DFT code", "energy_above_hull_meV_per_atom": 61, "magnetic_order": "none"}, "run_times": {"this_property": ["Our DFT code, r²SCAN single point with Bader charges (10 atoms, 576 k-points): 51 s on 4 vCPUs (AMD EPYC)."]}}